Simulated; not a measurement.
{"material": "amorphous SiO₂/largely crystalline HfO₂ with an oxide layer of 75% Ta and 25% Ga", "family": "dipole layers between amorphous silica and largely crystalline hafnia", "design": {"dopant": "Ga", "codopant": "Ta", "share": 75}, "added_cations_1e14_per_cm2": {"Ga": 1.81, "Ta": 5.44}, "method": "Learned potentials made this structure. NEP89 quenched the two films, and PET-MAD relaxed them, and then, with every mass set to 25 u, melted the middle of the stack at 5000 K, held it at 3200 K for 4.5 ps, cooled it to 1400 K in 9 ps and then to 100 K, and relaxed it. r²SCAN at 500 eV (PAW, Γ point, dipole correction) then relaxed it for up to 12 steps, towards 0.12 eV/Å. Atoms tagged 0 stayed where the potentials put them, and those tagged 2 moved as one body. The undoped stacks' and crystalline oxides' values were calculated beforehand in the DFT code, with the same PAW files. A threshold shift is the vacuum step of a blank, which is the same stack with a layer of HfO₂, less this stack's.", "check_against_measurements": "This method missed its check: for six elements, differences between mean shifts were 0.32 V off, where 0.25 was allowed and predicting no change gives 0.44. That supports a large change's direction, and not its size. The other quantities are unchecked. No measured shift was compared for Ga.", "limits": "There is no silicon channel, gate metal or fixed charge, and the layer was put at the interface by hand. The potentials have no explicit long-range electrostatics. PET-MAD's energies favour large dipoles more than r²SCAN's do, so it probably exaggerates differences between layers. The slab's free faces can set its gap. The melt's height is fixed by an assumed volume for each oxide, which the added thickness mostly repeats.", "note": "This is one small glass. Its step scatters from glass to glass by 0.6 to 1.2 V, depending on the layer, so only the mean of many is a prediction. A state's shares are as the DFT code divides it among the atoms, and another division would give other shares.", "zero_of_the_shifts": "The blank only adds HfO₂ to HfO₂, which should shift nothing, yet its vacuum step lies 0.26 ± 0.05 V from that of the stack with no layer, for an unknown cause. So the zero of these shifts is unsure by about that much, and those from the blank were mostly more negative than the measured ones. This layer's mean shift is negative from the blank and positive from the stack with no layer, so the calculation doesn't show which way it moves a threshold.", "threshold_shift_of_all_cells_V": {"mean": -0.124, "standard_error": 0.075, "cells": 127, "mean_from_the_stack_with_no_layer": 0.145}, "r2SCAN": {"vacuum_step_hafnia_less_silica_eV": -1.553, "slab_gap_eV": 3.827, "highest_filled_state_shares": {"O": 0.94, "Si": 0.0, "Hf": 0.05, "Ga": 0.0, "Ta": 0.0}, "lowest_empty_state_shares": {"O": 0.4, "Si": 0.0, "Hf": 0.07, "Ga": 0.0, "Ta": 0.53}, "threshold_shift_V": 0.324, "largest_force_left_eV_per_angstrom": 0.096, "dopants": {"Ga": {"effective_coordination_number": 3.93, "oxygen_bond_angstrom": 1.837, "share_of_its_oxygens_on_Si": 0.12, "share_of_its_oxygens_on_Hf": 0.38}, "Ta": {"effective_coordination_number": 4.64, "oxygen_bond_angstrom": 1.911, "share_of_its_oxygens_on_Si": 0.08, "share_of_its_oxygens_on_Hf": 0.68}}, "Si_O_Si_bridges": 46, "oxygens_on_one_Si": 4, "O_O_bonds": 0}, "structure_from_the_learned_potentials": {"cell_angstrom": [10.5, 10.5, 29.0], "elements": "O Si O O Si Si O O O O O Si O Si O Si O O Si O O O O Si Si O Si O Si O Si O O O Si Si O O Si O O O Si O Si O Si Si Si O O O Si Si O O O Si O O O O O O O Si O O O O O O O O O Hf Hf O O O O O O O O Hf O O O O O O O Hf O O O O O O Hf Hf O O O O Hf O Hf Hf O O O Hf Hf O O O O Hf O O O Hf O Hf O O O Hf Hf Hf O Hf O Hf O Hf Hf Hf Hf O O Hf O Ga Ta Ta Ta O O O Ta O O O Ga O O O Ta O O O Ta O O O O O", "tags": "10000011001001100010110110111100101010111001000100110000111000100000101021221112222212211222121221111221111112211112122111212222222222111122111111111111111111111111111111", "positions_angstrom": [[8.357, 9.38, 9.574], [5.124, 1.172, 6.138], [5.323, 3.706, 8.476], [8.865, 1.651, 5.841], [7.66, 2.62, 6.36], [10.136, 1.412, 6.811], [0.225, 0.174, 15.445], [7.38, 3.48, 11.932], [8.237, 4.099, 6.108], [4.528, 6.225, 8.482], [10.188, 8.111, 12.13], [8.641, 9.618, 7.968], [7.549, 8.554, 5.117], [3.885, 1.26, 11.859], [3.754, 0.395, 10.458], [0.167, 6.698, 8.502], [8.772, 8.165, 7.266], [3.753, 8.69, 8.943], [2.857, 9.959, 9.446], [9.89, 0.076, 7.69], [9.225, 3.868, 10.046], [8.058, 0.981, 12.031], [0.75, 8.021, 7.706], [9.545, 6.838, 11.388], [0.941, 9.187, 12.01], [2.434, 0.303, 8.002], [7.334, 8.513, 10.528], [8.017, 7.144, 11.037], [2.427, 3.802, 10.89], [3.281, 4.669, 9.876], [5.025, 7.752, 8.527], [9.002, 6.321, 5.298], [6.334, 1.787, 10.145], [10.246, 2.674, 7.84], [9.652, 1.226, 11.766], [6.013, 2.256, 8.673], [0.166, 0.125, 12.381], [3.163, 4.462, 7.079], [10.279, 2.764, 9.461], [1.908, 4.644, 12.209], [6.793, 9.201, 11.902], [3.552, 1.296, 5.758], [1.809, 5.321, 6.777], [1.887, 8.626, 13.191], [9.44, 5.14, 6.326], [1.423, 5.681, 8.33], [2.34, 0.419, 6.392], [8.941, 3.933, 11.657], [8.935, 7.883, 5.658], [7.305, 10.165, 7.244], [1.651, 9.408, 10.509], [9.873, 2.761, 12.339], [4.047, 4.688, 8.471], [1.264, 8.144, 6.157], [5.156, 1.198, 7.776], [0.493, 4.634, 6.056], [6.117, 8.026, 9.638], [6.789, 1.953, 11.681], [9.892, 1.34, 10.156], [9.471, 5.82, 7.804], [0.996, 1.225, 5.986], [10.416, 8.448, 5.253], [9.444, 5.396, 12.173], [2.024, 6.709, 5.91], [6.22, 2.295, 5.648], [6.49, 9.203, 6.195], [7.465, 2.416, 7.964], [5.609, 8.139, 7.051], [10.423, 6.82, 10.05], [2.268, 9.375, 5.87], [1.243, 3.131, 10.036], [5.518, 10.246, 5.461], [4.543, 5.001, 23.833], [8.012, 6.924, 18.236], [7.028, 10.25, 22.066], [8.503, 3.25, 23.453], [7.261, 4.941, 18.071], [5.572, 10.371, 18.364], [0.192, 6.407, 18.18], [1.778, 3.247, 22.067], [4.545, 8.499, 23.83], [7.025, 3.251, 22.07], [9.75, 3.258, 21.865], [4.546, 1.5, 23.83], [2.983, 9.795, 15.361], [5.913, 5.001, 22.36], [4.503, 10.252, 21.873], [5.691, 3.381, 18.262], [1.118, 2.818, 14.477], [1.778, 6.747, 22.069], [2.103, 1.495, 23.88], [9.798, 1.502, 23.819], [0.313, 9.771, 18.109], [0.664, 4.997, 22.352], [8.1, 9.996, 14.661], [7.357, 8.501, 23.881], [2.102, 4.994, 23.882], [0.328, 1.48, 20.236], [5.654, 8.386, 20.143], [5.804, 1.654, 16.493], [1.886, 0.886, 14.754], [0.667, 8.496, 22.35], [4.499, 6.752, 21.875], [1.329, 7.86, 16.486], [8.388, 8.67, 19.934], [2.683, 6.66, 18.373], [6.88, 1.578, 18.42], [0.512, 3.617, 18.227], [6.849, 8.567, 18.495], [0.668, 1.496, 22.349], [7.358, 1.499, 23.88], [8.39, 1.379, 19.779], [5.493, 6.731, 18.03], [9.406, 6.821, 19.808], [4.307, 3.272, 19.802], [2.103, 8.498, 23.881], [3.07, 8.531, 19.966], [7.027, 6.75, 22.071], [1.78, 10.247, 22.064], [9.671, 10.302, 19.701], [0.444, 5.057, 20.28], [5.606, 5.094, 20.198], [9.796, 5.002, 23.826], [9.627, 3.134, 19.654], [9.798, 8.498, 23.821], [8.504, 6.748, 23.454], [4.498, 3.255, 21.875], [9.75, 6.751, 21.865], [7.356, 5.0, 23.883], [3.248, 3.246, 23.459], [8.504, 10.248, 23.451], [5.915, 1.499, 22.359], [9.754, 10.25, 21.865], [3.25, 10.246, 23.456], [0.483, 8.337, 20.114], [4.493, 3.291, 16.461], [5.738, 1.622, 20.197], [4.302, 6.706, 19.776], [3.25, 6.746, 23.459], [5.916, 8.5, 22.358], [4.101, 10.35, 19.787], [3.313, 1.676, 16.005], [8.456, 4.961, 19.755], [4.613, 10.466, 16.367], [8.163, 10.236, 17.713], [9.276, 9.903, 16.169], [1.71, 4.962, 18.782], [10.04, 6.479, 16.337], [1.751, 8.537, 18.376], [6.448, 7.36, 14.4], [5.438, 1.464, 12.429], [2.874, 0.797, 12.998], [5.384, 6.865, 15.939], [3.712, 7.03, 15.254], [5.33, 10.125, 14.433], [8.67, 5.261, 16.487], [2.268, 8.202, 14.936], [3.434, 4.245, 14.894], [3.226, 1.582, 19.694], [5.799, 5.0, 16.176], [1.799, 4.425, 14.1], [9.202, 8.026, 15.93], [5.85, 8.668, 16.565], [3.211, 3.903, 17.919], [6.73, 9.176, 13.824], [3.484, 2.767, 11.471], [3.119, 9.788, 17.898], [0.703, 5.732, 14.95], [3.025, 4.915, 20.204], [8.202, 3.124, 18.045]]}, "structure_after_r2SCAN": {"cell_angstrom": [10.5, 10.5, 29.0], "elements": "O Si O O Si Si O O O O O Si O Si O Si O O Si O O O O Si Si O Si O Si O Si O O O Si Si O O Si O O O Si O Si O Si Si Si O O O Si Si O O O Si O O O O O O O Si O O O O O O O O O Hf Hf O O O O O O O O Hf O O O O O O O Hf O O O O O O Hf Hf O O O O Hf O Hf Hf O O O Hf Hf O O O O Hf O O O Hf O Hf O O O Hf Hf Hf O Hf O Hf O Hf Hf Hf Hf O O Hf O Ga Ta Ta Ta O O O Ta O O O Ga O O O Ta O O O Ta O O O O O", "tags": "10000011001001100010110110111100101010111001000100110000111000100000101021221112222212211222121221111221111112211112122111212222222222111122111111111111111111111111111111", "positions_angstrom": [[8.39, 9.356, 9.563], [5.124, 1.172, 6.138], [5.323, 3.706, 8.476], [8.865, 1.651, 5.841], [7.66, 2.62, 6.36], [10.136, 1.412, 6.811], [0.435, 0.294, 15.277], [7.381, 3.488, 11.95], [8.237, 4.099, 6.108], [4.528, 6.225, 8.482], [10.141, 8.1, 12.094], [8.641, 9.618, 7.968], [7.549, 8.554, 5.117], [3.88, 1.273, 11.78], [3.762, 0.434, 10.38], [0.167, 6.698, 8.502], [8.772, 8.165, 7.266], [3.753, 8.69, 8.943], [2.852, 9.958, 9.417], [9.89, 0.076, 7.69], [9.232, 3.877, 10.066], [8.026, 0.979, 12.006], [0.75, 8.021, 7.706], [9.564, 6.79, 11.352], [0.916, 9.167, 11.926], [2.434, 0.303, 8.002], [7.394, 8.435, 10.484], [8.067, 7.011, 10.829], [2.393, 3.807, 10.836], [3.286, 4.652, 9.855], [5.025, 7.752, 8.527], [9.002, 6.321, 5.298], [6.342, 1.793, 10.138], [10.246, 2.674, 7.84], [9.621, 1.203, 11.744], [6.013, 2.256, 8.673], [0.129, 0.08, 12.303], [3.163, 4.462, 7.079], [10.253, 2.76, 9.458], [1.908, 4.757, 12.076], [7.018, 9.078, 11.914], [3.552, 1.296, 5.758], [1.809, 5.321, 6.777], [1.928, 8.558, 13.021], [9.44, 5.14, 6.326], [1.423, 5.681, 8.33], [2.34, 0.419, 6.392], [8.948, 3.921, 11.68], [8.935, 7.883, 5.658], [7.305, 10.165, 7.244], [1.63, 9.419, 10.438], [9.871, 2.727, 12.337], [4.047, 4.688, 8.471], [1.264, 8.144, 6.157], [5.156, 1.198, 7.776], [0.493, 4.634, 6.056], [6.098, 8.061, 9.652], [6.782, 1.973, 11.676], [9.847, 1.341, 10.134], [9.471, 5.82, 7.804], [0.996, 1.225, 5.986], [10.416, 8.448, 5.253], [9.452, 5.385, 12.194], [2.024, 6.709, 5.91], [6.22, 2.295, 5.648], [6.49, 9.203, 6.195], [7.465, 2.416, 7.964], [5.609, 8.139, 7.051], [10.519, 6.776, 10.066], [2.268, 9.375, 5.87], [1.237, 3.097, 9.995], [5.518, 10.246, 5.461], [4.967, 5.012, 23.496], [8.129, 6.839, 18.092], [7.451, 10.261, 21.729], [8.926, 3.262, 23.115], [7.54, 4.858, 17.919], [5.897, 10.359, 17.978], [0.424, 6.379, 17.906], [2.201, 3.258, 21.73], [4.969, 8.51, 23.493], [7.448, 3.262, 21.733], [10.173, 3.27, 21.528], [4.969, 1.511, 23.493], [3.203, 9.847, 15.145], [6.336, 5.012, 22.023], [4.926, 10.263, 21.536], [6.033, 3.288, 17.963], [1.417, 2.928, 14.351], [2.201, 6.758, 21.732], [2.527, 1.506, 23.543], [10.221, 1.513, 23.482], [0.68, 9.893, 17.833], [1.088, 5.009, 22.015], [8.359, 10.077, 14.457], [7.781, 8.512, 23.544], [2.526, 5.006, 23.545], [0.723, 1.502, 19.905], [6.031, 8.469, 19.851], [6.163, 1.671, 16.124], [2.102, 0.983, 14.674], [1.091, 8.507, 22.012], [4.922, 6.764, 21.537], [1.588, 7.934, 16.273], [8.753, 8.694, 19.566], [2.925, 6.698, 18.108], [7.258, 1.545, 18.1], [0.88, 3.636, 17.854], [7.179, 8.608, 18.16], [1.091, 1.508, 22.012], [7.782, 1.51, 23.543], [8.758, 1.41, 19.496], [5.567, 7.139, 17.677], [9.688, 6.828, 19.514], [4.651, 3.261, 19.478], [2.527, 8.509, 23.543], [3.426, 8.557, 19.702], [7.45, 6.761, 21.733], [2.204, 10.259, 21.727], [10.028, 10.341, 19.406], [0.863, 5.005, 19.96], [6.05, 5.163, 19.712], [10.22, 5.014, 23.489], [10.038, 3.139, 19.316], [10.221, 8.51, 23.484], [8.927, 6.76, 23.116], [4.921, 3.267, 21.538], [10.174, 6.762, 21.528], [7.779, 5.011, 23.546], [3.672, 3.257, 23.122], [8.927, 10.26, 23.113], [6.338, 1.511, 22.022], [10.177, 10.262, 21.528], [3.673, 10.257, 23.119], [0.838, 8.34, 19.784], [4.863, 3.307, 16.151], [6.111, 1.567, 19.869], [4.594, 6.786, 19.46], [3.673, 6.757, 23.122], [6.339, 8.512, 22.021], [4.494, 10.352, 19.475], [3.64, 1.709, 15.826], [8.87, 4.917, 19.507], [4.912, 10.522, 16.04], [8.473, 10.296, 17.458], [9.516, 9.944, 15.908], [2.074, 4.966, 18.462], [10.301, 6.504, 16.091], [2.063, 8.612, 18.09], [6.73, 7.182, 14.126], [5.398, 1.538, 12.386], [2.854, 0.724, 12.861], [5.648, 6.884, 15.669], [3.966, 7.082, 14.981], [5.507, 10.126, 14.126], [8.955, 5.304, 16.253], [2.516, 8.246, 14.704], [3.852, 4.264, 14.594], [3.595, 1.592, 19.389], [6.115, 5.074, 16.098], [2.144, 4.499, 13.934], [9.41, 8.075, 15.83], [6.384, 8.735, 16.031], [3.592, 3.94, 17.615], [6.968, 9.102, 13.825], [3.41, 2.788, 11.512], [3.468, 9.814, 17.633], [1.069, 5.798, 14.788], [3.435, 4.938, 19.882], [8.557, 3.114, 17.754]]}, "run_times": ["melt and quench of 2 cells with the learned potential PET-MAD, 64 runs (170 atoms): 2,412 to 5,219 s each on 4 vCPUs (AMD EPYC, Intel Xeon).", "r²SCAN relaxation, 128 runs (170 atoms): 120 to 754 s each on 16 vCPUs (AMD EPYC, Intel Xeon).", "HSE06 single point, 4 runs (170 atoms): 473 to 785 s each on 16 vCPUs (AMD EPYC, Intel Xeon)."]}